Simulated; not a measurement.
{"formula": "Pb2CuO2Cl2", "space_group": "I4/mmm", "property": "refractive index and optical absorption", "method": {"name": "r²SCAN+rVV10 by independent particles, moved to HSE06's gap, without excitons, local fields, phonons or spin–orbit coupling", "program": "dft", "known_error": "We have no test on magnets, and in our tests on 54 other crystals with direct gaps over 1.2 eV, it missed the refractive index measured below the gap by 3% on average."}, "notes": ["The onsets share the error of HSE06's gap. In our tests on nine magnetic oxides of copper, HSE06's gap was always wider than the measured one, by 1.4 eV on average.", "The remaining notes are on the crystal's structure and ground state.", "r²SCAN binds monovalent Cu in oxides too weakly against divalent Cu and the metal, by about 0.1 eV for each Cu atom in our test against measurement. So it makes Cu₂O unstable against CuO and Cu, though the real one is stable.", "Without a U, the gap in r²SCAN+rVV10 of a compound with moments on an open d shell can be several times too narrow.", "r²SCAN+rVV10 can choose the wrong magnetic order, or give one to a crystal that really has none."], "caution": "Some of these results are doubtful; see the notes after them.", "structure": {"cell": {"a": 3.964, "c": 15.933}, "sites": [["Pb", "4e", 0, 0, 0.3929], ["Cu", "2a", 0, 0, 0], ["O", "4c", 0, 0.5, 0], ["Cl", "4e", 0, 0, 0.1802]], "relaxed_in": "r²SCAN+rVV10", "starting_structure": "a calculated one from the Materials Project"}, "values": {"refractive_index_at_long_wavelengths": 2.37, "electronic_permittivity": 5.6, "refractive_index_at_589_nm": 2.52, "refractive_index_at_589_nm_by_polarisation": {"across c": 2.64, "along c": 2.25}, "birefringence_at_long_wavelengths": 0.26, "birefringence_at_589_nm": 0.391, "abbe_number": null, "onset_of_direct_absorption_at_1_per_μm_eV": 2.86, "onset_above_band_gap_eV": 0.15, "onset_of_direct_absorption_at_10_per_μm_eV": 3.04, "direct_absorption_at_589_nm_per_μm": 0, "efficiency_of_an_ideal_solar_cell_0.5_μm_thick_by_direct_absorption_percent": 6.2}, "ground_state": {"method": "r²SCAN+rVV10", "program": "dft", "energy_above_hull_meV_per_atom": 37, "magnetic_order": "antiferromagnetic"}, "notes_on_the_results": {"notes": ["Every transition is moved up by 1.75 eV, which makes the least direct gap 2.71 eV, as in HSE06. That is also its band gap.", "The transition across r²SCAN+rVV10's least direct gap is forbidden or nearly so: its Kane energy 2|p|²/m is under 0.01 eV. The first transition at that point whose mean Kane energy is 1 eV or more lies 2.78 eV higher.", "Some polarisation reaches 1 per μm at 2.85 eV, and at 4.01 eV all of them do, a spread of 1.16 eV. By axis, it is first reached at 2.85 eV across c and 4.01 eV along c.", "Up to 10 eV, the mean ε₂, smoothed by 0.1 eV, has peaks of 5.9 at 3.2 eV, 2.7 at 3.9 eV, 8.9 at 6.9 eV and 8.9 at 8.3 eV.", "The mean index rises by 0.1747 from 656 to 486 nm, for an Abbe number of 8.7, which doesn't count, since the crystal absorbs at or near those wavelengths.", "Sunlight (AM1.5G) offers 3.9 mA/cm² above the band gap of 2.71 eV, of which a film 500 nm thick on a mirror, with no reflection at its front, absorbs 2.8. With only the radiative loss of a perfect absorber with that gap, a film's efficiency would be 6.2%. That is as uncertain as the absorption near the edge.", "The shift exceeds the gap that it corrects, so the strength of the absorption near the edge is uncertain. Where that absorption is strong, the index is uncertain too, even at long wavelengths. In a magnet one shift for all transitions is crude, and those within an ion's own shell, which colour many such crystals, are missing. Local fields would lower the index and the absorption most for light polarised perpendicular to its layers. In our tests on four layered semiconductors, that index less the one within the layers was 0.2 to 0.6 too high, so a large birefringence may be half the real one, and a small one many times too small or of the wrong sign. If p, d or f levels of Pb form a band edge, spin–orbit coupling mixes them, which can brighten a weak or forbidden transition, though not one that parity forbids, and can shrink the spread between polarisations."]}, "run_times": {"this_property": ["HSE06 single point with band energies (14 atoms, 36 k-points, bands at 4 k-points, spin-polarised): 28 s on 16 vCPUs (Intel Xeon).", "r²SCAN+rVV10 single point with independent-particle optics (14 atoms, 200 k-points, 100-point k-mesh for the optics, 123 bands, k·p interpolation between the k-points, spin-polarised): 60 s on 16 vCPUs (Intel Xeon).", "r²SCAN+rVV10 single point with independent-particle optics (14 atoms, 200 k-points, 1 k-point for the optics, 20 empty bands, spin-polarised): 31 s on 16 vCPUs (Intel Xeon).", "Together these used 32 vCPU-minutes."]}}